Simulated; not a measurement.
{"formula": "NaBS4O14", "space_group": "P2_1/c", "property": "Bader charges", "method": {"name": "r²SCAN, with Bader's analysis of the density", "program": "our DFT code", "known_error": "In our tests on over 100 crystals, our DFT code's and VASP's mean charges of an element differed by 0.01 e in the median, and by about 0.3 e at most, in perchlorates, where our DFT code's match a calculation with all the electrons."}, "notes": ["Sites are numbered by element in the order of the structure's list, and are given only where an element's atoms differ by 0.05 e or more.", "A Bader charge is not an oxidation state: in a salt it's usually smaller, and in an alloy it also counts how the atoms share the space.", "Our own script averages the atoms' charges, and gives any maximum of the density on a bond between two like atoms of a non-metal or metalloid to those atoms.", "The remaining notes are on the crystal's structure and ground state.", "The gap in r²SCAN is typically 20 to 30% too narrow, by our tests."], "values": {"mean_charges_e": {"Na": 0.93, "B": 2.45, "S": 3.97, "O": -1.38}, "charges_of_unlike_sites_e": {"O1": -1.37, "O2": -1.36, "O3": -1.27, "O4": -1.37, "O5": -1.46, "O6": -1.37, "O7": -1.37, "O8": -1.45, "O9": -1.46, "O10": -1.36, "O11": -1.34, "O12": -1.46, "O13": -1.37, "O14": -1.26}, "mean_basin_volumes_Å3": {"Na": 8.8, "B": 1.2, "S": 3.9, "O": 16.8}}, "structure": {"cell": {"a": 10.998, "b": 8.654, "c": 12.754, "beta": 109.86}, "sites": [["Na", "4e", 0.1989, 0.2327, 0.0737], ["B", "4e", 0.2598, 0.727, 0.3319], ["S", "4e", 0.0813, 0.611, 0.6749], ["S", "4e", 0.1181, 0.5962, 0.9075], ["S", "4e", 0.3032, 0.0769, 0.8509], ["S", "4e", 0.4521, 0.6262, 0.2696], ["O", "4e", 0.0445, 0.1445, 0.8995], ["O", "4e", 0.0379, 0.7219, 0.9144], ["O", "4e", 0.0613, 0.5241, 0.7818], ["O", "4e", 0.1344, 0.0333, 0.4784], ["O", "4e", 0.1477, 0.7378, 0.2261], ["O", "4e", 0.1655, 0.514, 0.641], ["O", "4e", 0.2254, 0.1257, 0.7424], ["O", "4e", 0.2514, 0.6523, 0.9091], ["O", "4e", 0.2538, 0.5762, 0.3821], ["O", "4e", 0.3325, 0.179, 0.943], ["O", "4e", 0.3814, 0.5905, 0.1569], ["O", "4e", 0.3839, 0.7507, 0.3159], ["O", "4e", 0.4143, 0.1614, 0.1956], ["O", "4e", 0.4443, 0.023, 0.8475]], "relaxed_in": "r²SCAN", "starting_structure": "a calculated one from the Materials Project"}, "ground_state": {"method": "r²SCAN", "program": "our DFT code", "energy_above_hull_meV_per_atom": 0, "magnetic_order": "none"}, "notes_on_the_results": {"notes": ["The basins leave out 9% of the cell, where the density is under 0.001 electrons per bohr³."]}, "run_times": {"this_property": ["Our DFT code, r²SCAN single point with Bader charges (80 atoms, 36 k-points): 79 s on 16 vCPUs (AMD EPYC)."]}}